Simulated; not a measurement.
{"formula": "Nd4InSbS9", "space_group": "P4_32_12", "property": "relaxed structure and ground state", "method": {"name": "SCAN", "program": "VASP 6.6.1", "in_general": "The crystal is relaxed with density functional theory in VASP, a plane-wave PAW code, using SCAN, a meta-GGA functional, with spin. DFT starts from a learned potential's guess (PET-MAD or PET-OMat) where that lies near the starting structure, and from the starting structure too where the guess goes far. A few collinear magnetic orders are tried wherever a moment survives, and the relaxation keeps the starting symmetry unless such an order lowers it. All this is at 0 K, for perfectly ordered crystals, without zero-point energy, spin–orbit coupling, a Hubbard U or long-range dispersion forces. VASP gives the energies, forces and stresses, and our own optimiser moves the atoms and the cell, with the stress corrected for the finite cutoff.", "caveats": ["Holding 4f in the core can leave false steps in formation energy against La and Lu, which keep it in the valence. We haven't measured them in SCAN. A frozen 4f shell overstates the lanthanides' contraction. In our r²SCAN tests against measured cells, insulators' volumes were typically 2% too large with Pr or Nd and 1 to 2% too small with Dy to Tm, against 0.5% too large with Y, La or Lu.", "Our PAW files hold the 4f electrons of Nd in the core, as those of a trivalent ion, so its 4f moments and levels are left out unless a method treats that shell by name."]}, "notes": ["Nd is calculated as trivalent, with its 4f electrons held in the core, so their moment and levels are left out.", "Holding 4f in the core can leave false steps in formation energy against La and Lu, which keep it in the valence. We haven't measured them in SCAN. A frozen 4f shell overstates the lanthanides' contraction. In our r²SCAN tests against measured cells, insulators' volumes were typically 2% too large with Pr or Nd and 1 to 2% too small with Dy to Tm, against 0.5% too large with Y, La or Lu."], "structure": {"cell": {"a": 10.172, "c": 27.98}, "sites": [["Nd", "8b", -0.0006, 0.2343, 0.3006], ["Nd", "8b", 0.01, 0.3482, 0.4476], ["Nd", "8b", 0.057, 0.7261, 0.5934], ["Nd", "8b", 0.0598, 0.2746, 0.5891], ["In", "8b", 0.0113, 0.7947, 0.4539], ["Sb", "8b", 0.0089, 0.1382, 0.8065], ["S", "4a", 0.1961, 0.1961, 0], ["S", "4a", 0.8191, 0.8191, 0], ["S", "8b", -0.0017, 0.4965, 0.7821], ["S", "8b", 0.0049, 0.6013, 0.4015], ["S", "8b", 0.004, 0.9855, 0.3982], ["S", "8b", 0.0132, 0.174, 0.7117], ["S", "8b", 0.021, 0.8119, 0.7001], ["S", "8b", 0.1755, 0.7016, 0.8736], ["S", "8b", 0.1881, 0.2984, 0.3722], ["S", "8b", 0.1979, 0.7986, 0.9927]], "relaxed_in": "SCAN", "starting_structure": "a measured one from the Crystallography Open Database", "before_relaxation": {"space_group": "P4_32_12", "cell": {"a": 10.072, "c": 27.829}, "sites": [["Nd", "8b", 0.0016, 0.233, 0.3007], ["Nd", "8b", 0.0103, 0.3494, 0.4472], ["Nd", "8b", 0.0562, 0.7277, 0.5924], ["Nd", "8b", 0.0597, 0.2756, 0.5883], ["In", "8b", 0.013, 0.7957, 0.4531], ["Sb", "8b", 0.0092, 0.1414, 0.8054], ["S", "4a", 0.193, 0.193, 0], ["S", "4a", 0.8165, 0.8165, 0], ["S", "8b", 0.001, 0.4967, 0.7814], ["S", "8b", 0.0036, 0.6021, 0.401], ["S", "8b", 0.0047, 0.9904, 0.3989], ["S", "8b", 0.0099, 0.1771, 0.7112], ["S", "8b", 0.02, 0.812, 0.7003], ["S", "8b", 0.1766, 0.7015, 0.8736], ["S", "8b", 0.1899, 0.2981, 0.372], ["S", "8b", 0.1975, 0.7934, 0.9943]]}}, "values": {"volume_Å3_per_atom": 24.13, "density_g_per_cm3": 5.06, "formation_energy_eV_per_atom": -1.78, "band_gap_eV": 2.58, "least_direct_gap_eV": 2.58, "magnetic_order_without_4f_moments": "none"}, "measured": ["The calculation began from the structure of COD 4117408 (Zhao et al., Journal of the American Chemical Society, 2012, doi:10.1021/ja2109008)."], "notes_on_the_results": {"notes": ["Relaxed Nd₄InSbS₉: space group P4_32_12, 120 atoms in the primitive cell, 24.13 Å³ per atom, 5.06 g/cm³", "Neighbours: Nd1 has 8 S (6 at 2.79 to 2.89 and 2 at 3.47 to 3.52 Å) [1 more S at 3.72 Å]. Nd2 has 8 S (6 at 2.81 to 2.88 and 2 at 3.65 to 3.72 Å) [1 more S at 3.94 Å]. Nd3 has 8 S (7 at 2.81 to 3.13 and 1 at 3.75 Å). Nd4 has 7 S (6 at 2.80 to 2.94 and 1 at 3.61 Å) [1 more S at 3.84 Å]. In has 4 S (2 at 2.45, 1 at 2.47 and 1 at 2.49 Å) [InS₄ tetrahedron, angles 105 to 114°]. Sb has 4 S at 2.45 to 2.86 Å [SbS₄, all to one side, with angles of 79 to 162°]. S1 has 2 In at 2.47 Å (110° apart) and 4 Nd (2 at 3.47 and 2 at 3.75 Å). S2 has 4 Nd (2 at 2.84 and 2 at 2.94 Å). S3 and S9 have 4 Nd at 2.79 to 2.93 Å. S4 has 1 In at 2.45 Å and 3 Nd (1 at 2.87, 1 at 2.88 and 1 at 2.89 Å). S5 has 1 In at 2.49 Å, 1 Sb at 2.86 Å and 2 Nd at 2.88 and 2.93 Å. S6 has 2 Sb at 2.47 and 2.68 Å and 3 Nd (1 at 2.89, 1 at 3.61 and 1 at 3.65 Å). S7 has 1 Sb at 2.45 Å and 3 Nd (1 at 2.86, 1 at 2.89 and 1 at 3.13 Å). S8 has 4 Nd (1 at 2.79, 2 at 2.81 and 1 at 2.85 Å). S10 has 1 In at 2.45 Å and 3 Nd (1 at 2.88, 1 at 2.92 and 1 at 3.52 Å). The shortest Nd–Sb distance is 3.79 Å, Sb–Sb 3.80 Å and Nd–In 3.99 Å.", "Formation energy: −1.780 eV per atom, from double hcp Nd (space group P6_3/mmc), tetragonal In (space group I4/mmm), rhombohedral Sb (space group R-3m) and orthorhombic S₈ (space group Fddd).", "Magnetism: no moments survive from a start with parallel spins. Nd's 4f moment is left out, since its 4f electrons are held in the core.", "Band gap (SCAN): 2.58 eV, direct, at Γ."]}, "run_times": {"this_calculation": ["The learned potential PET-OMat, first guess at the structure, which DFT may not use (120 atoms): 18 s on 4 vCPUs (Intel Xeon).", "VASP, SCAN single point (120 atoms, 4 k-points, spin-polarised, light settings): 4.7 h on 16 vCPUs (AMD EPYC).", "VASP, SCAN single point (120 atoms, 18 k-points): 4.0 h on 32 vCPUs (AMD EPYC).", "The learned potential PET-OMat, finite-difference Hessian to precondition DFT's relaxation (120 atoms): 39 s on 4 vCPUs (AMD EPYC).", "VASP, SCAN relaxation (120 atoms, 4 k-points, 4 steps): 3.7 h on 32 vCPUs (AMD EPYC).", "VASP, SCAN single point with band energies (120 atoms, 9 k-points, bands at 24 k-points): 6.1 h on 32 vCPUs (AMD EPYC).", "Together these used 517 vCPU-hours."]}}